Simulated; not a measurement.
{"formula": "RhPd5Pt4", "space_group": "C2/m", "property": "magnetocrystalline anisotropy and orbital moments", "method": {"name": "r²SCAN with spin–orbit coupling, in the projected form, by second variation, summed by tetrahedra, without the spins' canting", "program": "dft", "known_error": "On 20 ferromagnetic metals in our tests, given their measured structures and orders, it had the measured easy direction for 16 and the anisotropy constant within a factor of two for 10, but another order can reverse its sign. r²SCAN has no unique form for spins that can tilt. On 60 random magnets with small cells, in the DFT code but with smearing, older PAW data and coarser k-meshes, the spin–orbit part in its multicollinear form, which we trust less, differed from the projected form's by a median of 21%, and had the other sign for 6."}, "notes": ["The anisotropy field is 2K/M, the magnetic hardness is √(K/μ₀M²), and the bound on the energy product is for a coercivity as large as that field.", "With so heavy an element, second variation can be a third off a self-consistent result.", "The anisotropy is for 0 K, and includes the dipolar energy. We haven't tested the orbital moments against measurements.", "An element's sites are numbered as they come in the structure.", "The remaining notes are on the crystal's structure and ground state.", "The magnetic orders were compared without spin–orbit coupling, which is strong on Rh, and can change which is lowest.", "r²SCAN can give a metal moments that are too large, or that the real one lacks, and can choose the wrong order."], "structure": {"cell": {"a": 14.367, "b": 2.757, "c": 7.865, "beta": 105.55}, "sites": [["Rh", "2a", 0, 0, 0], ["Pd", "2c", 0, 0, 0.5], ["Pd", "4i", 0.1985, 0, 0.5991], ["Pd", "4i", 0.4017, 0, 0.1976], ["Pt", "4i", 0.2004, 0, 0.0995], ["Pt", "4i", 0.4002, 0, 0.704]], "relaxed_in": "r²SCAN", "starting_structure": "a calculated one from the Alexandria database"}, "values": {"anisotropy_constant_MJ_per_m3": 5.17, "anisotropy_energy_meV_per_magnetic_atom": 4.8, "easy_axis": "[0.70 0 1]", "hard_axis": "b", "direction_is_clear_of_the_k_point_error": true, "anisotropy_field_T": 36, "magnetic_hardness_parameter": 6.97, "bound_on_the_energy_product_kJ_per_m3": 27, "spin_magnetisation_T": 0.37, "orbital_moments_μB": {"spins along [0.70 0 1]": {"Rh": 0.089, "Pd1": 0.022, "Pd2": 0.032, "Pd3": 0.041, "Pt1": 0.086, "Pt2": 0.096}, "spins along [−0.36 0 1]": {"Rh": 0.057, "Pd1": 0.049, "Pd2": 0.018, "Pd3": 0.015, "Pt1": 0.114, "Pt2": 0.112}}}, "ground_state": {"method": "r²SCAN", "program": "dft", "energy_above_hull_meV_per_atom": 10, "magnetic_order": "ferromagnetic"}, "notes_on_the_results": {"notes": ["Spin–orbit coupling is added to the collinear state by second variation. In r²SCAN the spin moments within atomic spheres are Rh 1.25, Pd1 0.37, Pd2 0.37, Pd3 0.44, Pt1 0.41, Pt2 0.41 μB. The magnetic atoms are taken to be those of Rh.", "The easiest direction is [0.70 0 1]. Spins along [−0.36 0 1] cost 4.84 meV per magnetic atom more, and along b, the hardest, 7.62. The barrier between the first two is K = 5.17 MJ/m³, to within about 0.26 from the k-points and how they are summed.", "In meV per magnetic atom, the energy along [−0.36 0 1] less that along [0.70 0 1] is made of +4.73 from spin–orbit coupling in second variation with smearing, +0.11 from removing the smearing and +0.00 from the dipolar fields between the atoms (without a sample's shape). Half the change in each element's spin–orbit energy is Rh −1.75, Pd −1.25, Pt +5.74. That splits what two elements cause together equally between them, and would add up to the first part if second order were exact. Here the shares add up to +2.73, which is far from it, so they are at best a rough guide to which element causes the anisotropy.", "Orbital moments are means over a site's atoms, projected on orthogonalised (Löwdin) atomic orbitals, in second variation, and positive where parallel to the atom's spin.", "The dipolar part is summed over the spin density of the run without spin–orbit coupling. It leaves out each atom's field on itself, taking an atom to be all the points that lie nearest to it.", "In its projected form, r²SCAN sees the spin density only along the direction that is being tested, so a tilt of the spins away from that direction has no exchange field. Symmetry lets the spins cant when they lie along some of these directions. The projected form leaves out the energy of that canting, which can exceed the whole anisotropy, and reverse its sign.", "By the DFT code's own check, second variation's spin–orbit part may be off even in sign, through terms of higher order in the coupling or too coarse a k-mesh.", "The finest k-mesh has 3,000 points. The directions' energies are summed on it by tetrahedra, which have no smearing but converge more slowly with the k-mesh. The density, the spin and orbital moments and the elements' shares have a Gaussian smearing of 0.1 eV. The PAW data and the cutoff, of 627 eV, are the defaults of the DFT code."]}, "run_times": {"this_property": ["r²SCAN single point (10 atoms, 375 k-points, spin-polarised): 48 s on 8 vCPUs (Intel Xeon).", "NumPy and SciPy, dipolar sum over the spin density: 5 s on 8 vCPUs (Intel Xeon).", "r²SCAN single point with force-theorem magnetic anisotropy, continued from the converged state (10 atoms, 375 k-points, 3,000-point k-mesh for the non-self-consistent bands, spin-polarised): 9.1 min on 8 vCPUs (Intel Xeon).", "Together these used 80 vCPU-minutes."]}}